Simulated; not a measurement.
{"formula": "Ag2Cd3(P2O7)2", "space_group": "P-1", "property": "refractive index and optical absorption", "method": {"name": "r²SCAN by independent particles, moved to HSE06's gap, without excitons, local fields, phonons or spin–orbit coupling", "program": "dft", "known_error": "In our tests on 54 crystals with direct gaps over 1.2 eV, it missed the refractive index measured below the gap by 3% on average, while Abbe numbers were about a quarter too high, and absorption near the edge was often only half the measured."}, "notes": ["The onsets share the error of HSE06's gap. In our tests on 80 compounds of Cu or Ag, HSE06 missed the measured gap by 0.35 eV on average, and was usually too narrow.", "The remaining notes are on the crystal's structure and ground state.", "r²SCAN puts Cu's and Ag's filled d levels too high, so such a compound's gap is typically 0.8 to 1.5 eV too narrow, and can close."], "structure": {"cell": {"a": 5.698, "b": 7.245, "c": 7.72, "alpha": 76.38, "beta": 82.68, "gamma": 67.44}, "sites": [["Ag", "2i", 0.4201, 0.9913, 0.3405], ["Cd", "1a", 0, 0, 0], ["Cd", "2i", 0.1875, 0.5404, 0.3066], ["P", "2i", 0.1953, 0.7244, 0.6664], ["P", "2i", 0.3495, 0.322, 0.9282], ["O", "2i", 0.0384, 0.6603, 0.5619], ["O", "2i", 0.0559, 0.9259, 0.7231], ["O", "2i", 0.1831, 0.2395, 0.8511], ["O", "2i", 0.2524, 0.5631, 0.8552], ["O", "2i", 0.321, 0.2972, 0.1281], ["O", "2i", 0.3713, 0.7624, 0.1397], ["O", "2i", 0.4508, 0.7056, 0.5671]], "relaxed_in": "r²SCAN", "starting_structure": "a guess, made by putting other elements into another crystal's structure, and relaxing or resizing it with learned potentials"}, "values": {"refractive_index_at_long_wavelengths": 1.75, "electronic_permittivity": 3.07, "refractive_index_at_589_nm": 1.77, "refractive_index_at_589_nm_by_polarisation": {"at 57° from b": 1.76, "at 42° from a": 1.77, "at 24° from c": 1.78}, "birefringence_at_long_wavelengths": 0.02, "birefringence_at_589_nm": 0.022, "abbe_number": 55, "onset_of_direct_absorption_at_1_per_μm_eV": 4.89, "onset_above_band_gap_eV": 1.19, "onset_of_direct_absorption_at_10_per_μm_eV": 6.57, "direct_absorption_at_589_nm_per_μm": 0, "efficiency_of_an_ideal_solar_cell_0.5_μm_thick_by_direct_absorption_percent": 0.0}, "ground_state": {"method": "r²SCAN", "program": "dft", "energy_above_hull_meV_per_atom": 0, "magnetic_order": "none"}, "notes_on_the_results": {"notes": ["Every transition is moved up by 1.32 eV, which makes the least direct gap 3.89 eV, as in HSE06. The band gap in HSE06 is 3.70 eV, and without phonons nothing is absorbed between the two.", "The transition across r²SCAN's least direct gap, at Γ, is forbidden or nearly so: its Kane energy 2|p|²/m is under 0.01 eV. The first transition at that point whose mean Kane energy is 1 eV or more lies 2.62 eV higher.", "Direct absorption that is under 1 per μm, but can still matter in a thick piece, begins at the least direct gap of 3.89 eV.", "Some polarisation reaches 1 per μm at 4.62 eV, and at 5.27 eV all of them do, a spread of 0.65 eV. The first polarisation lies at 30° from b and the last at 54° from b, 82° apart."]}, "run_times": {"this_property": ["HSE06 single point with band energies (23 atoms, 40 k-points, bands at 4 k-points): 44 s on 16 vCPUs (Intel Xeon).", "r²SCAN single point with independent-particle optics (23 atoms, 60 k-points, 165 bands, k·p interpolation between the k-points): 27 s on 16 vCPUs (Intel Xeon).", "r²SCAN single point with independent-particle optics (23 atoms, 60 k-points, 1 k-point for the optics, 35 empty bands): 17 s on 16 vCPUs (Intel Xeon).", "Together these used 23 vCPU-minutes."]}}